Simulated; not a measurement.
{"formula": "Ca2MgRh2Sn3", "space_group": "Cm", "property": "electric field gradients and quadrupole couplings", "method": {"name": "r²SCAN", "program": "dft", "known_error": "In our tests on 74 crystals, 83 quadrupole couplings of various elements lay typically 10% from the measured ones, and within 25% four times in five, though small ones can be far off."}, "notes": ["The gradients are for atoms at rest. Vzz is the tensor's principal value of largest size. A coupling is the size of eQVzz/h, for the isotope's tabulated quadrupole moment Q (Stone, IAEA, INDC(NDS)-0833, 2021). A site's number counts its element's sites in the structure's order.", "Spin–orbit coupling is left out, which can move the gradients at and beside Sn. In our tests it moved some heavy elements' by next to nothing, and Bi's in Bi₂Se₃ by over half."], "caution": "Some of these results are doubtful; see the notes after them.", "values": {"sites": {"Ca1": {"Vzz_1e21_V_per_m2": 2.89, "asymmetry": 0.97, "isotope": "43Ca", "quadrupole_coupling_size_MHz": 2.85, "highest_NQR_line_MHz": 0.549}, "Ca2": {"Vzz_1e21_V_per_m2": -2.99, "asymmetry": 0.76, "isotope": "43Ca", "quadrupole_coupling_size_MHz": 2.95, "highest_NQR_line_MHz": 0.592}, "Mg": {"Vzz_1e21_V_per_m2": 1.49, "asymmetry": 0.28, "Vzz_axis": "at 70° to its shortest bond (to Rh)", "isotope": "25Mg", "quadrupole_coupling_size_MHz": 7.16, "highest_NQR_line_MHz": 2.12}, "Rh1": {"Vzz_1e21_V_per_m2": -4.3, "asymmetry": 0.65}, "Rh2": {"Vzz_1e21_V_per_m2": 4.37, "asymmetry": 0.15}, "Sn1": {"Vzz_1e21_V_per_m2": 17.6, "asymmetry": 0.33}, "Sn2": {"Vzz_1e21_V_per_m2": 13.8, "asymmetry": 0.62}, "Sn3": {"Vzz_1e21_V_per_m2": -6.22, "asymmetry": 0.92}}}, "structure": {"cell": {"a": 10.588, "b": 4.4, "c": 7.597, "beta": 90.61}, "sites": [["Ca", "2a", 0, 0, 0], ["Ca", "2a", 0.1287, 0, 0.5025], ["Mg", "2a", 0.4066, 0, 0.3043], ["Rh", "2a", 0.2761, 0, 0.9921], ["Rh", "2a", 0.8524, 0, 0.5118], ["Sn", "2a", 0.4187, 0, 0.6969], ["Sn", "2a", 0.7114, 0, 0.806], ["Sn", "2a", 0.7176, 0, 0.2065]], "relaxed_in": "r²SCAN", "starting_structure": "a calculated one from the Open Quantum Materials Database"}, "ground_state": {"method": "r²SCAN", "program": "dft", "energy_above_hull_meV_per_atom": 38, "magnetic_order": "none"}, "notes_on_the_results": {"notes": ["At Ca1, Ca2, Rh1, Rh2, Sn1, Sn2 and Sn3, a coarser mesh of k-points may change the gradient by up to a quarter, or by 0.04 × 10²¹ V/m² where it is small.", "Where the asymmetry is near 1, Vzz's sign and axis say little."]}, "run_times": {"this_property": ["r²SCAN single point with electric field gradients, 2 runs (8 atoms): 27 s (1,080 k-points) and 52 s (2,240 k-points) on 16 vCPUs (AMD EPYC)."]}}